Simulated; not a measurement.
{"formula": "Na4HgP2", "space_group": "R-3m", "property": "spin–orbit splittings at the band edges", "method": {"name": "r²SCAN with spin–orbit coupling", "program": "dft", "known_error": "In our tests on 11 semiconductors with no atom heavier than tellurium, r²SCAN's split-off energies were typically 5% under the measured ones (in Carrier and Wei, arXiv:cond-mat/0403409), while its gaps are usually too narrow, and its spin splittings have had only one test against measurement (Sakano et al., arXiv:1205.3005)."}, "notes": ["The bands, and so the gap, were made self-consistent with spin–orbit coupling, with no atom moved.", "The crystal has an inversion, which with time reversal keeps every level twofold, so no band's spins are split.", "Coordinates of k are in the reciprocal axes of the conventional cell.", "The remaining notes are on the crystal's structure and ground state.", "Without spin–orbit coupling, a narrow gap in r²SCAN+rVV10 of a compound of Sb, Te, Hg or Tl can be too wide as well as too narrow."], "values": {"r²SCAN_gap_without_the_coupling_eV": 1.22, "r²SCAN_gap_with_the_coupling_eV": 1.16, "valence_top_at": "zone-boundary point k = (0, 0, 1.5)", "conduction_bottom_at": "zone-boundary point k = (0.5, 0, 0.5)", "valence_spin_splitting_meV": 0, "valence_spin_splitting_coefficient_α_eV_Å": 0, "conduction_spin_splitting_meV": 0, "conduction_spin_splitting_coefficient_α_eV_Å": 0}, "structure": {"cell": {"a": 4.949, "c": 25.442}, "sites": [["Na", "6c", 0, 0, 0.2066], ["Na", "6c", 0, 0, 0.4019], ["Hg", "3a", 0, 0, 0], ["P", "6c", 0, 0, 0.0937]], "relaxed_in": "r²SCAN+rVV10", "starting_structure": "a measured one from the Crystallography Open Database"}, "ground_state": {"method": "r²SCAN+rVV10", "program": "dft", "energy_above_hull_meV_per_atom": 0, "magnetic_order": "none"}, "notes_on_the_results": {"notes": ["Without the coupling, neither edge is a threefold level that lies clear of the other bands, so no split-off energy is given."]}, "run_times": {"this_property": ["r²SCAN single point, 2 runs (7 atoms): 5 s (50 k-points) and 8 s (256 k-points) on 4 vCPUs (AMD EPYC).", "r²SCAN single point with band energies, 4 runs (7 atoms, 50 k-points): from 6 s (bands at 19 k-points) to 8 s (bands at 56 k-points) on 4 vCPUs (AMD EPYC), summing to 28 s.", "r²SCAN+SOC single point with band energies (7 atoms, 50 k-points, with a search for the band edges over many further k-points): 7 s on 16 vCPUs (AMD EPYC).", "Together these used 4.6 vCPU-minutes."]}}